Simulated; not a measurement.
{"material": "6 layers of MoS₂, stacked as AbA BcB CaC AbA BcB CaC", "series": ["6 layers of MoS₂: the stacking changes", "MoS₂ in rhombohedral (ABC) stacking: the number of layers changes"], "method": "Plane-wave PAW DFT in VASP, with static nuclei and a dipole correction, for a free-standing stack. It's relaxed in r²SCAN+rVV10 at 380 eV and 12×12 k-points, and again in each of rev-vdW-DF2, optB86b-vdW and LDA, on that method's own lattice. The lattice is the lone layer's. HSE06-D3(BJ) gives single points on the r²SCAN+rVV10 structures, at 350 eV and 6×6 k-points. Levels are generalised Kohn–Sham ones, on the mesh and the lines of symmetry, or for HSE06 on its mesh and at the main method's edges and valleys. Spin–orbit coupling is left out unless it's named, and starts with spin were tried in r²SCAN+rVV10. Each layer's type of structure is assumed, and it may never have been made in that form. The stacking is chosen, and keeps its threefold symmetry. It needn't be the lowest. The FFT grids are set by hand, so that compared runs share them, and VASP warns wherever one is under its accurate size.", "definitions": "A stacking's letters are its planes' sites from the bottom, with capitals for the anions and a space between layers. Two layers are parallel if the sites run the same way from the first plane of each to its second. The binding energy is against the layers alone on the same lattice, per area of one interface, and a spacing is between the facing planes of atoms. The potential's step is the electrostatic potential in the vacuum above less that below, and so is positive where the dipole points up. An electron's vacuum level is that much higher below than above. The polarisation is the dipole per area, which is ε₀ times the step. The moved electrons are those that cross the middle of a gap as the layers are put together.", "known_errors": ["Against measurements, r²SCAN+rVV10's mean absolute error, as a share of their mean, is 16% for the steps of BN's and four dichalcogenides' parallel stacks of 2 to 6 layers (chiefly Wang et al., arXiv:2108.07659, and Cao et al., arXiv:2407.20303; 14 values, mostly too low; 18% in changes between like cases, with 13 of 16 the right way; mark met); 0.3% for hexagonal layers' lattice constants, against their bulk crystals' (11 values, mostly too high; 2.2% in changes between like cases, with 53 of 53 the right way; mark met); 1.6% for the distances between layers' middles, against their bulk crystals' (13 values, mostly too high; 3.4% in changes between like cases, with 67 of 67 the right way; mark met). The marks are our own, and were set beforehand.", "r²SCAN+rVV10's steps are 10% off measured ones in bilayers and 20% in thicker stacks, for BN and dichalcogenides. It puts MoS₂'s above those of WS₂, MoSe₂ and WSe₂, where the one study of all four puts it lowest.", "The LDA has no long-range dispersion. Its binding energies in an early sample of bilayers differ from r²SCAN+rVV10's by 34% (144 cases, mostly below, and 50% at worst).", "Band edges and gaps weren't checked against measurements. These methods' gaps, HSE06's included, are usually under a free layer's quasiparticle gap."], "layers": [{"layer": "MoS₂", "structure": "trigonal prismatic (H)", "r²SCAN+rVV10": {"own_lattice_constant_A": 3.171, "strain_percent": 0.0, "size_of_its_own_step_V": 0.0}}], "each_layer_against_the_one_below": ["parallel", "parallel", "parallel", "parallel", "parallel"], "lattice_constant_A": {"r²SCAN+rVV10": 3.171, "rev-vdW-DF2": 3.163, "optB86b-vdW": 3.161, "LDA": 3.12}, "binding_energy_meV_per_A2": {"r²SCAN+rVV10": 22.18, "LDA": 12.57}, "spacings_from_the_bottom_A": {"r²SCAN+rVV10": [3.104, 3.094, 3.092, 3.095, 3.104], "rev-vdW-DF2": [3.016, 3.015, 3.015, 3.015, 3.016], "optB86b-vdW": [3.037, 3.036, 3.036, 3.036, 3.038], "LDA": [2.889, 2.893, 2.894, 2.894, 2.889]}, "potential's_step_mV": {"r²SCAN+rVV10": -279.2, "rev-vdW-DF2": -316.6, "optB86b-vdW": -296.7, "LDA": -418.4, "HSE06-D3(BJ)": -255.7}, "methods_agree_on_its_sign": "yes", "polarisation_pC_per_m": {"r²SCAN+rVV10": -2.472, "rev-vdW-DF2": -2.803, "optB86b-vdW": -2.627, "LDA": -3.705, "HSE06-D3(BJ)": -2.264}, "rise_of_the_mean_potential_at_the_atoms_from_each_layer_to_the_next_mV": {"r²SCAN+rVV10": [-46.6, -55.8, -56.5, -56.5, -62.3], "rev-vdW-DF2": [-53.1, -63.2, -63.4, -63.4, -71.6], "rev-vdW-DF2 with spin–orbit coupling": [-53.0, -63.1, -63.3, -63.4, -71.5], "optB86b-vdW": [-50.2, -59.3, -59.4, -59.5, -66.5], "LDA": [-68.8, -83.4, -83.2, -83.3, -96.8], "HSE06": [-43.1, -51.3, -51.8, -51.7, -56.7]}, "electrons_moved_up_across_each_gap_1e12_per_cm2": {"r²SCAN+rVV10": [1.67, 1.76, 1.77, 1.76, 1.77]}, "gap_eV": {"r²SCAN+rVV10": 0.943, "rev-vdW-DF2": 0.829, "rev-vdW-DF2 with spin–orbit coupling": 0.8, "optB86b-vdW": 0.872, "LDA": 0.644, "HSE06": 1.366}, "valence_and_conduction_edges_against_the_vacuum_above_eV": {"r²SCAN+rVV10": [-5.605, -4.662], "rev-vdW-DF2": [-5.621, -4.792], "rev-vdW-DF2 with spin–orbit coupling": [-5.618, -4.818], "optB86b-vdW": [-5.591, -4.718], "LDA": [-5.533, -4.889], "HSE06": [-5.837, -4.47]}, "their_places": {"r²SCAN+rVV10": ["Γ, with 0%, 2%, 10%, 30%, 43% and 15% on the layers from the bottom", "K, with 100%, 0%, 0%, 0%, 0% and 0% on the layers from the bottom"], "rev-vdW-DF2 with spin–orbit coupling": ["Γ, with 0%, 1%, 7%, 28%, 46% and 18% on the layers from the bottom", "0.56 of the way from Γ to K, with 30%, 40%, 22%, 7%, 2% and 0% on the layers from the bottom"], "HSE06": ["Γ, with 0%, 2%, 12%, 32%, 40% and 14% on the layers from the bottom", "K, with 100%, 0%, 0%, 0%, 0% and 0% on the layers from the bottom"]}, "r²SCAN+rVV10_structure": {"cell_A": [[2.7463, -1.5856, 0.0], [2.7463, 1.5856, 0.0], [0.0, 0.0, 49.0]], "fractional_positions": {"S": "0.0000 0.0000 0.1511; 0.0000 0.0000 0.2147; 0.3333 0.3333 0.2781; 0.3333 0.3333 0.3417; 0.6667 0.6667 0.4048; 0.6667 0.6667 0.4684; 0.0000 0.0000 0.5316; 0.0000 0.0000 0.5952; 0.3333 0.3333 0.6583; 0.3333 0.3333 0.7219; 0.6667 0.6667 0.7853; 0.6667 0.6667 0.8489", "Mo": "0.3333 0.3333 0.1829; 0.6667 0.6667 0.3099; 0.0000 0.0000 0.4366; 0.3333 0.3333 0.5633; 0.6667 0.6667 0.6901; 0.0000 0.0000 0.8171"}}, "run_times": ["r²SCAN+rVV10 relaxation in VASP, 3 runs (3 atoms): 91 to 181 s each on 8 vCPUs (AMD EPYC).", "r²SCAN+rVV10 relaxation in VASP (18 atoms): 1,149 s on 16 vCPUs (AMD EPYC).", "r²SCAN+rVV10 single point and bands in VASP (18 atoms): 423 s on 32 vCPUs (Intel Xeon).", "rev-vdW-DF2 relaxation in VASP, 2 runs (3 atoms): 71 to 110 s each on 8 vCPUs (AMD EPYC).", "rev-vdW-DF2 relaxation in VASP (18 atoms): 678 s on 16 vCPUs (AMD EPYC).", "rev-vdW-DF2 single point and bands in VASP (18 atoms): 399 s on 32 vCPUs (AMD EPYC).", "rev-vdW-DF2 single point and bands with spin–orbit coupling in VASP (18 atoms): 1,311 s on 32 vCPUs (AMD EPYC).", "optB86b-vdW relaxation in VASP, 2 runs (3 atoms): 59 to 67 s each on 8 vCPUs (AMD EPYC).", "optB86b-vdW relaxation in VASP (18 atoms): 494 s on 16 vCPUs (AMD EPYC).", "optB86b-vdW single point and bands in VASP (18 atoms): 226 s on 32 vCPUs (AMD EPYC).", "LDA relaxation in VASP, 2 runs (3 atoms): 29 to 36 s each on 8 vCPUs (AMD EPYC, Intel Xeon).", "LDA relaxation in VASP (18 atoms): 718 s on 16 vCPUs (AMD EPYC).", "LDA single point and bands in VASP (18 atoms): 238 s on 32 vCPUs (AMD EPYC).", "r²SCAN+rVV10 single points with spin in VASP (18 atoms): 1,940 s on 16 vCPUs (AMD EPYC).", "r²SCAN+rVV10 single points of the layers, together and alone, in VASP (18 atoms): 859 s on 16 vCPUs (AMD EPYC).", "HSE06-D3(BJ) single point in VASP (18 atoms): 4,865 s on 32 vCPUs (AMD EPYC)."]}